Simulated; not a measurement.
{"formula": "Cr2Pt6B", "space_group": "Fm-3m", "property": "relaxed structure and formation energy", "method": {"name": "r²SCAN", "program": "our DFT code", "known_error": "On magnetic metals in our tests, it missed measured formation enthalpies by 0.08 eV per atom and volumes by 2% on average. Its competing phases and elements may have used any of our builds. Put on one zero, their energies agreed within 0.13 meV per atom in nine of ten, but about one magnetic run in fifty ended in another state."}, "notes": ["A learned potential took the relaxation's first steps, and DFT finished it. No distortion of lower symmetry was looked for, except any that an order of spins or orbitals brings, so the crystal may be unstable against one.", "The values with spin–orbit coupling rest on a further run, with no atom moved and the spins started along c. All the others leave it out. In our tests on six compounds, our DFT code and VASP differed by 0.01 eV per atom on average in the coupling's effect on the formation energy.", "The hull is built from a list of measured and predicted phases of these elements, in the same method. Most of those were relaxed by a learned potential and then loosely by DFT, which in a few left the potential's cell as it was.", "In our tests the cohesive energies of 22 transition metals missed by 0.4 eV per atom on average, and a compound carries its elements' errors in proportion.", "The states at the Fermi level are averaged over about 0.1 eV.", "Our list of phases has no other structure of this formula, so none was compared.", "r²SCAN puts the magnetic metals Cr, Fe and Co too low in energy beside many of their compounds, so one that has been made can seem unstable, most of all where that element is among its competing phases. In our tests, the formation energies of CoSb, Co₂P, Zr₂Co, HfCo₂, FeGe, FeSi and Cr₃Si lay about 0.1 to 0.2 eV per atom above measured ones, but those of Pt's alloys with Cr or Fe (CrPt₃, FePt, FePt₃ and Fe₃Pt) lay about as far below.", "r²SCAN can give a metal moments that are too large, or that the real one lacks, and can choose the wrong order."], "values": {"formation_energy_eV_per_atom": -0.338, "energy_above_hull_meV_per_atom": 33, "cohesive_energy_eV_per_atom": 5.59, "band_gap_eV": 0.0, "states_at_fermi_level_per_eV_per_atom": 0.82, "unenhanced_sommerfeld_coefficient_mJ_per_K2_per_mol_of_atoms": 1.94, "density_g_per_cm3": 16.37, "volume_Å3_per_atom": 14.48, "magnetic_order": "ferromagnetic", "kind_of_order_is_decided_in_this_method": true, "net_moment_μB_per_formula_unit": 7.46, "formation_energy_with_spin_orbit_eV_per_atom": -0.313, "band_gap_with_spin_orbit_eV": 0.0, "states_at_fermi_level_with_spin_orbit_per_eV_per_atom": 0.76, "dimensions_of_bonding": 3, "is_polar": false, "nearest_neighbours_Å": {"Pt–B": 2.07, "Cr–Pt": 2.85}, "neighbours": {"Cr": "12 Pt at 2.85 Å [cuboctahedron]", "Pt": "1 B at 2.07 Å, 8 Pt (4 at 2.76 and 4 at 2.93 Å) and 4 Cr at 2.85 Å", "B": "6 Pt at 2.07 Å [BPt₆ octahedron]"}, "lowest_mixture_of_other_formulas": [{"formula": "CrPt2", "space_group": "I4/mmm", "share_of_atoms": 0.667, "formation_energy_eV_per_atom": -0.413, "structure_is_from": "our own calculations"}, {"formula": "Pt2B", "space_group": "Pnnm", "share_of_atoms": 0.333, "formation_energy_eV_per_atom": -0.285, "structure_is_by_analogy": true}], "energy_above_that_mixture_meV_per_atom": 33}, "structure": {"cell": {"a": 8.049}, "sites": [["Cr", "8c", 0.25, 0.25, 0.25], ["Pt", "24e", 0.2574, 0, 0], ["B", "4a", 0, 0, 0]], "relaxed_in": "r²SCAN", "before_relaxation": {"source": "a calculated one from the Alexandria database", "space_group": "Fm-3m", "cell": {"a": 8.103}, "sites": [["Cr", "8c", 0.25, 0.25, 0.25], ["Pt", "24e", 0.2575, 0, 0], ["B", "4a", 0, 0, 0]]}}, "notes_on_the_results": {"notes": ["The formation energy is relative to antiferromagnetic bcc Cr, fcc Pt and α-rhombohedral B."]}, "run_times": {"relaxation_and_ground_state": ["The learned potential PET-OMat, first guess at the structure, which DFT may not use (9 atoms): 8 s on 4 vCPUs (AMD EPYC).", "Our DFT code, r²SCAN single point, 7 runs (9 atoms, spin-polarised): from 10 s (4×4×4 k-mesh) to 17 s (9×9×9 k-mesh) on 4 vCPUs (AMD EPYC), summing to 92 s.", "Our DFT code, r²SCAN single point, 5 runs (spin-polarised, light settings): from 11 s (18 atoms, 256 k-points) to 28 s (36 atoms, 128 k-points) on 16 vCPUs (AMD EPYC), summing to 82 s.", "Our DFT code, r²SCAN relaxation, 3 runs (spin-polarised): from 9 s (9 atoms, 7×7×7 k-mesh, 4 steps) to 15 s (18 atoms, 150 k-points, 5 steps) on 16 vCPUs (AMD EPYC), summing to 34 s.", "Our DFT code, r²SCAN single point with band energies (9 atoms, 9×9×9 k-mesh, bands at 72 k-points, spin-polarised): 9 s on 16 vCPUs (AMD EPYC).", "Our DFT code, r²SCAN single point with density of states (9 atoms, 5×5×5 k-mesh, 10×10×10 k-mesh for the density of states, spin-polarised): 11 s on 4 vCPUs (AMD EPYC).", "Our DFT code, r²SCAN+SOC single point with density of states (9 atoms, 5×5×5 k-mesh, 10×10×10 k-mesh for the density of states): 23 s on 16 vCPUs (AMD EPYC).", "Together these used 47 vCPU-minutes."]}}